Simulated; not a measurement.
{"material": "amorphous Hf₀.₆Y₀.₄O₁.₈ on InP", "family": "amorphous insulators on silicon, germanium and other cubic channels", "design": {"channel": "InP", "host": "Hf", "guest": "Y", "share": 0.4, "nitrogen": 0}, "what": "one periodic stack of amorphous Hf₀.₆Y₀.₄O₁.₈ and InP(001), with two interfaces", "formula": "Hf30In48Y20O102P40", "method": "A stack is periodic, with two abrupt interfaces on InP(001), and has no native oxide, interlayer, hydrogen or fixed charge. Both of the channel's faces end in In. The insulator has just enough extra anions to take the electrons of the faces' cut bonds. The insulator was melted and quenched between the faces by the learned potential PET-MAD, with every mass set to 25 u, under restraints that keep the channel whole, its back bonds free of anions, the anions apart and the film unpolarised. Then r²SCAN relaxed it for up to about eight steps at one k-point, with the channel's inner planes held, and lined up the two sides by the potentials at their atoms. The insulator's edges are medians over 6 cells of the glass alone, which PET-MAD quenched and r²SCAN relaxed. They are from PBE0 with 1/ε∞ of exact exchange, in one snapshot of PET-MAD's zero-point and 300 K vibrations. The channel's edges are HSE06's at r²SCAN's lattice, with the valence edge raised as spin–orbit coupling raises r²SCAN's. The code is our DFT code, but for the channel's lattice and spin–orbit shift and the glass's ε∞, which are VASP's.", "check_against_measurements": {"summary": "This method failed its check, against internal photoemission from one group on 12 channels and photoemission from seven groups on silicon. Between channels, a change in the insulator's conduction edge over the channel's valence edge was 0.68 eV off (root mean square), where 0.5 was allowed and predicting no change gives 0.70. A change of insulator was 0.69 eV off for electrons, against 0.64, and 0.87 for holes, against 0.92. Without silica, both were about twice as far off as predicting no change. Against internal photoemission, the conduction edges of insulators other than silica lay 0.5 eV too low on silicon, on average, and 0.5 eV too high on germanium. Barriers for holes were 0.7 eV too high on average, and Al₂O₃'s and HfO₂'s on silicon 0.9 to 2.3 eV too high. Nine of the alloy channels weren't compared, SiGe among them. The channel's gap, which the barrier for electrons subtracts, is unchecked, as are the density, the permittivity and the bonds.", "properties": {}}, "caveats": ["The potential feels no long-range field, and it sets where the ions near the interface end up, and so the interface's dipole. Melting eight pairs again in r²SCAN moved their mean barriers by up to 0.7 eV, and the standard errors leave that out.", "A stack has a gap if r²SCAN gives it over 0.3 eV at its one k-point. The others are averaged in, and the mean is unsound if they are the majority.", "By our own rule, a cell is partly crystallised if its cations' strongest Bragg peak is over half a perfect crystal's. Glassy ones have 0.15 to 0.4 of it, and some lie between.", "The hybrid's gaps of these glasses can miss those of real films by about 2 eV either way. Silica's is 9.9 eV against a measured 8.9 (Afanas'ev and Stesmans, 2000)."], "this_stack": {"electron_barrier_ev": 2.819, "hole_barrier_ev": 2.072, "r2scan_gap_at_one_k_point_ev": 1.691}, "mean_of_all_stacks": {"electron_barrier_ev": 2.725, "hole_barrier_ev": 2.173, "percent_with_a_gap": 100.0}, "partly_crystallised": false, "strongest_bragg_peak_of_the_cations": 0.294, "mean_atom_of_the_channel_faces": {"bonds_to_insulator_anions": 2.188, "bonds_to_insulator_cations": 0.062, "bonds_along_the_face": 0.0, "share_with_under_four_bonds": 0.0}, "largest_force_left_ev_angstrom": 0.346, "quench_ps": 13.8, "structure_from_learned_potential": {"lattice_angstrom": [[11.81, 0.0, 0.0], [0.0, 11.81, 0.0], [0.0, 0.0, 32.478]], "sites_fractional": [["In", 0.017, 0.0161, 0.4505], ["In", 0.2347, 0.2427, 0.4456], ["In", 0.9667, 0.5067, 0.4731], ["In", 0.2771, 0.7881, 0.4603], ["In", 0.5067, 0.0368, 0.4585], ["In", 0.7554, 0.2525, 0.4478], ["In", 0.4672, 0.4705, 0.4563], ["In", 0.7748, 0.7823, 0.4563], ["P", 0.1052, 0.3921, 0.4154], ["P", 0.3736, 0.1249, 0.4047], ["P", 0.1318, 0.8734, 0.4098], ["P", 0.373, 0.6304, 0.4163], ["P", 0.6167, 0.3759, 0.4095], ["P", 0.8849, 0.1315, 0.4048], ["P", 0.6221, 0.8867, 0.4129], ["P", 0.8687, 0.6258, 0.4147], ["In", 0.0062, 0.2616, 0.363], ["In", 0.2496, 0.9976, 0.3618], ["In", 0.9991, 0.7466, 0.3656], ["In", 0.2448, 0.5027, 0.3676], ["In", 0.4999, 0.25, 0.3617], ["In", 0.7503, 0.0004, 0.3643], ["In", 0.5028, 0.7533, 0.3667], ["In", 0.748, 0.5023, 0.3651], ["P", 0.125, 0.125, 0.3182], ["P", 0.375, 0.375, 0.3182], ["P", 0.125, 0.625, 0.3182], ["P", 0.375, 0.875, 0.3182], ["P", 0.625, 0.125, 0.3182], ["P", 0.875, 0.375, 0.3182], ["P", 0.625, 0.625, 0.3182], ["P", 0.875, 0.875, 0.3182], ["In", 0.0, 0.0, 0.2727], ["In", 0.25, 0.25, 0.2727], ["In", 0.0, 0.5, 0.2727], ["In", 0.25, 0.75, 0.2727], ["In", 0.5, 0.0, 0.2727], ["In", 0.75, 0.25, 0.2727], ["In", 0.5, 0.5, 0.2727], ["In", 0.75, 0.75, 0.2727], ["P", 0.125, 0.375, 0.2273], ["P", 0.375, 0.125, 0.2273], ["P", 0.125, 0.875, 0.2273], ["P", 0.375, 0.625, 0.2273], ["P", 0.625, 0.375, 0.2273], ["P", 0.875, 0.125, 0.2273], ["P", 0.625, 0.875, 0.2273], ["P", 0.875, 0.625, 0.2273], ["In", 0.0, 0.25, 0.1818], ["In", 0.25, 0.0, 0.1818], ["In", 0.0, 0.75, 0.1818], ["In", 0.25, 0.5, 0.1818], ["In", 0.5, 0.25, 0.1818], ["In", 0.75, 0.0, 0.1818], ["In", 0.5, 0.75, 0.1818], ["In", 0.75, 0.5, 0.1818], ["P", 0.125, 0.125, 0.1364], ["P", 0.375, 0.375, 0.1364], ["P", 0.125, 0.625, 0.1364], ["P", 0.375, 0.875, 0.1364], ["P", 0.625, 0.125, 0.1364], ["P", 0.875, 0.375, 0.1364], ["P", 0.625, 0.625, 0.1364], ["P", 0.875, 0.875, 0.1364], ["In", 0.9948, 0.005, 0.0945], ["In", 0.253, 0.2496, 0.0899], ["In", 0.0068, 0.4952, 0.0914], ["In", 0.2638, 0.7339, 0.0911], ["In", 0.507, 0.9922, 0.0904], ["In", 0.7546, 0.2472, 0.0873], ["In", 0.5155, 0.4861, 0.0889], ["In", 0.7413, 0.7571, 0.0898], ["P", 0.1304, 0.3766, 0.0413], ["P", 0.3897, 0.1232, 0.0462], ["P", 0.1238, 0.8693, 0.0559], ["P", 0.3865, 0.6029, 0.0419], ["P", 0.6397, 0.3686, 0.0351], ["P", 0.8819, 0.1144, 0.0433], ["P", 0.6231, 0.8765, 0.0382], ["P", 0.8759, 0.624, 0.0518], ["In", 0.0091, 0.2398, 0.998], ["In", 0.2261, 0.0101, 0.0161], ["In", 0.9852, 0.7666, 0.0115], ["In", 0.3087, 0.4321, 0.9983], ["In", 0.5439, 0.1956, 0.9916], ["In", 0.7808, 0.982, 0.9896], ["In", 0.5116, 0.7252, 0.9953], ["In", 0.7647, 0.5269, 0.9955], ["Y", 0.5443, 0.3513, 0.8907], ["Hf", 0.1904, 0.3692, 0.8712], ["O", 0.0896, 0.257, 0.5772], ["O", 0.0038, 0.6568, 0.8836], ["O", 0.6566, 0.6497, 0.9709], ["O", 0.5423, 0.535, 0.7644], ["O", 0.0415, 0.5056, 0.6387], ["Hf", 0.7068, 0.8957, 0.8406], ["O", 0.8843, 0.0978, 0.5392], ["O", 0.1548, 0.6307, 0.5764], ["O", 0.1929, 0.833, 0.5155], ["O", 0.5332, 0.5364, 0.9092], ["Y", 0.5737, 0.8351, 0.6901], ["O", 0.0643, 0.4115, 0.907], ["O", 0.3291, 0.1692, 0.5752], ["Hf", 0.6473, 0.6881, 0.7722], ["Hf", 0.837, 0.9596, 0.7539], ["O", 0.2148, 0.8424, 0.7169], ["O", 0.1284, 0.8573, 0.8797], ["Y", 0.798, 0.7829, 0.5854], ["Y", 0.5114, 0.098, 0.5891], ["Hf", 0.8984, 0.521, 0.5932], ["O", 0.8192, 0.7831, 0.8685], ["O", 0.4281, 0.1213, 0.5066], ["O", 0.7027, 0.062, 0.876], ["Hf", 0.7622, 0.9998, 0.5147], ["Hf", 0.0675, 0.7493, 0.5448], ["O", 0.0536, 0.088, 0.6423], ["O", 0.1324, 0.0335, 0.5694], ["O", 0.7588, 0.8232, 0.7827], ["O", 0.9406, 0.8768, 0.5543], ["Hf", 0.5257, 0.0168, 0.8909], ["Hf", 0.9719, 0.0224, 0.5888], ["Hf", 0.7612, 0.005, 0.6561], ["O", 0.5862, 0.0511, 0.6505], ["O", 0.1441, 0.1154, 0.4803], ["O", 0.4118, 0.2217, 0.6915], ["O", 0.3615, 0.4247, 0.868], ["Y", 0.4279, 0.8182, 0.8165], ["O", 0.9231, 0.4519, 0.8455], ["Hf", 0.3089, 0.9839, 0.7029], ["O", 0.6789, 0.1076, 0.4788], ["O", 0.9522, 0.6867, 0.5995], ["O", 0.2412, 0.2225, 0.8952], ["O", 0.3323, 0.4366, 0.5763], ["Hf", 0.299, 0.1588, 0.9447], ["Y", 0.6375, 0.1549, 0.8154], ["O", 0.2297, 0.6773, 0.8973], ["O", 0.1472, 0.3196, 0.727], ["O", 0.4106, 0.8878, 0.4866], ["O", 0.4021, 0.6351, 0.8403], ["O", 0.4601, 0.0159, 0.7273], ["O", 0.1831, 0.5274, 0.8315], ["Y", 0.3532, 0.6666, 0.7089], ["Hf", 0.1952, 0.1531, 0.6129], ["O", 0.9866, 0.88, 0.7466], ["O", 0.3569, 0.488, 0.6809], ["Y", 0.4121, 0.5649, 0.6164], ["Y", 0.9348, 0.4767, 0.7023], ["O", 0.5497, 0.9731, 0.826], ["O", 0.2592, 0.9789, 0.9534], ["O", 0.5335, 0.4572, 0.5141], ["Hf", 0.0991, 0.7488, 0.7516], ["O", 0.2175, 0.3016, 0.645], ["O", 0.7678, 0.2983, 0.8054], ["O", 0.8924, 0.0196, 0.9317], ["O", 0.4235, 0.733, 0.5853], ["O", 0.6833, 0.237, 0.6745], ["O", 0.4581, 0.0905, 0.9427], ["O", 0.749, 0.566, 0.7985], ["O", 0.9995, 0.4573, 0.5473], ["O", 0.5052, 0.6593, 0.6714], ["O", 0.5568, 0.392, 0.8254], ["O", 0.7803, 0.0307, 0.8042], ["Y", 0.6531, 0.6843, 0.9035], ["Hf", 0.2668, 0.8444, 0.9163], ["Hf", 0.315, 0.842, 0.6173], ["O", 0.8214, 0.3505, 0.5824], ["Y", 0.6491, 0.5446, 0.6766], ["O", 0.9673, 0.1767, 0.7692], ["O", 0.8608, 0.3587, 0.4842], ["O", 0.7518, 0.4482, 0.7231], ["O", 0.688, 0.12, 0.9639], ["Hf", 0.0329, 0.1821, 0.715], ["O", 0.1186, 0.3157, 0.8202], ["O", 0.782, 0.5571, 0.8899], ["O", 0.8606, 0.831, 0.974], ["O", 0.5665, 0.2632, 0.5697], ["O", 0.5766, 0.4863, 0.6187], ["O", 0.322, 0.4133, 0.7674], ["O", 0.7093, 0.8178, 0.517], ["Hf", 0.1392, 0.6984, 0.8442], ["Y", 0.6494, 0.4292, 0.5633], ["O", 0.7623, 0.5952, 0.571], ["O", 0.1373, 0.8374, 0.6198], ["O", 0.38, 0.9118, 0.8788], ["O", 0.7009, 0.9747, 0.7152], ["O", 0.9011, 0.0484, 0.7015], ["O", 0.4886, 0.7639, 0.7545], ["O", 0.3405, 0.3566, 0.4754], ["Hf", 0.8067, 0.1561, 0.9141], ["O", 0.5178, 0.1792, 0.8669], ["Hf", 0.1483, 0.447, 0.7755], ["O", 0.0295, 0.7116, 0.692], ["O", 0.8696, 0.9295, 0.472], ["O", 0.6938, 0.852, 0.6366], ["Hf", 0.8727, 0.614, 0.841], ["O", 0.9025, 0.2703, 0.9506], ["O", 0.2242, 0.7754, 0.7981], ["O", 0.2844, 0.0184, 0.6435], ["O", 0.9002, 0.9156, 0.632], ["O", 0.0074, 0.6849, 0.8021], ["O", 0.6337, 0.9836, 0.5571], ["O", 0.9084, 0.5076, 0.9574], ["O", 0.1605, 0.0676, 0.7154], ["O", 0.0838, 0.7563, 0.9585], ["O", 0.8164, 0.4742, 0.6472], ["Hf", 0.5554, 0.1494, 0.705], ["Y", 0.0839, 0.5773, 0.9378], ["Y", 0.0445, 0.9255, 0.6797], ["Hf", 0.4233, 0.486, 0.809], ["O", 0.1674, 0.1612, 0.9851], ["Y", 0.9435, 0.2783, 0.5379], ["Y", 0.4107, 0.3073, 0.5358], ["O", 0.3925, 0.9452, 0.574], ["O", 0.3939, 0.8513, 0.6715], ["O", 0.9065, 0.2379, 0.8703], ["O", 0.4053, 0.731, 0.9406], ["Y", 0.1581, 0.4274, 0.5896], ["Hf", 0.8102, 0.2835, 0.6425], ["O", 0.7206, 0.322, 0.9082], ["Hf", 0.6737, 0.4076, 0.7743], ["Y", 0.9573, 0.8465, 0.9135], ["O", 0.6024, 0.749, 0.832], ["O", 0.9796, 0.4284, 0.7654], ["Y", 0.2743, 0.023, 0.525], ["O", 0.2701, 0.676, 0.6475], ["O", 0.3949, 0.298, 0.9669], ["O", 0.8328, 0.1269, 0.6184], ["Y", 0.5142, 0.8376, 0.5408], ["O", 0.6953, 0.6979, 0.7138], ["O", 0.9385, 0.2978, 0.6817], ["O", 0.5958, 0.2443, 0.7557], ["Hf", 0.1015, 0.6718, 0.6374], ["Hf", 0.9382, 0.2975, 0.813], ["O", 0.1734, 0.5907, 0.7414], ["Hf", 0.8774, 0.4045, 0.9059], ["O", 0.0006, 0.6611, 0.5016], ["Hf", 0.2983, 0.3425, 0.6969], ["Hf", 0.3745, 0.5826, 0.9025], ["O", 0.2642, 0.501, 0.9421], ["O", 0.6196, 0.8742, 0.9002]]}, "structure_after_r2scan": {"lattice_angstrom": [[11.81, 0.0, 0.0], [0.0, 11.81, 0.0], [0.0, 0.0, 32.478]], "sites_fractional": [["In", 0.0201, 0.014, 0.4508], ["In", 0.2493, 0.2321, 0.4477], ["In", 0.9795, 0.4916, 0.4609], ["In", 0.2898, 0.7856, 0.4639], ["In", 0.5086, 0.0399, 0.4607], ["In", 0.766, 0.2558, 0.4473], ["In", 0.4667, 0.4728, 0.4558], ["In", 0.7726, 0.7924, 0.4571], ["P", 0.1187, 0.3803, 0.4126], ["P", 0.3809, 0.1197, 0.4032], ["P", 0.1372, 0.8685, 0.4122], ["P", 0.3759, 0.6334, 0.4152], ["P", 0.6214, 0.3776, 0.4106], ["P", 0.8896, 0.13, 0.4042], ["P", 0.6212, 0.8898, 0.413], ["P", 0.867, 0.6308, 0.4149], ["In", 0.0083, 0.2602, 0.362], ["In", 0.2479, 0.9954, 0.3628], ["In", 0.0017, 0.7482, 0.3665], ["In", 0.2488, 0.504, 0.3671], ["In", 0.5033, 0.2522, 0.3623], ["In", 0.7517, 0.0016, 0.3646], ["In", 0.504, 0.7547, 0.3665], ["In", 0.7488, 0.5041, 0.3652], ["P", 0.125, 0.125, 0.3182], ["P", 0.375, 0.375, 0.3182], ["P", 0.125, 0.625, 0.3182], ["P", 0.375, 0.875, 0.3182], ["P", 0.625, 0.125, 0.3182], ["P", 0.875, 0.375, 0.3182], ["P", 0.625, 0.625, 0.3182], ["P", 0.875, 0.875, 0.3182], ["In", 0.0, 0.0, 0.2727], ["In", 0.25, 0.25, 0.2727], ["In", 0.0, 0.5, 0.2727], ["In", 0.25, 0.75, 0.2727], ["In", 0.5, 0.0, 0.2727], ["In", 0.75, 0.25, 0.2727], ["In", 0.5, 0.5, 0.2727], ["In", 0.75, 0.75, 0.2727], ["P", 0.125, 0.375, 0.2273], ["P", 0.375, 0.125, 0.2273], ["P", 0.125, 0.875, 0.2273], ["P", 0.375, 0.625, 0.2273], ["P", 0.625, 0.375, 0.2273], ["P", 0.875, 0.125, 0.2273], ["P", 0.625, 0.875, 0.2273], ["P", 0.875, 0.625, 0.2273], ["In", 0.0, 0.25, 0.1818], ["In", 0.25, 0.0, 0.1818], ["In", 0.0, 0.75, 0.1818], ["In", 0.25, 0.5, 0.1818], ["In", 0.5, 0.25, 0.1818], ["In", 0.75, 0.0, 0.1818], ["In", 0.5, 0.75, 0.1818], ["In", 0.75, 0.5, 0.1818], ["P", 0.125, 0.125, 0.1364], ["P", 0.375, 0.375, 0.1364], ["P", 0.125, 0.625, 0.1364], ["P", 0.375, 0.875, 0.1364], ["P", 0.625, 0.125, 0.1364], ["P", 0.875, 0.375, 0.1364], ["P", 0.625, 0.625, 0.1364], ["P", 0.875, 0.875, 0.1364], ["In", 0.9916, 0.0079, 0.0944], ["In", 0.2491, 0.2521, 0.0904], ["In", 0.0042, 0.4974, 0.0913], ["In", 0.2629, 0.7338, 0.0915], ["In", 0.5063, 0.993, 0.0904], ["In", 0.7512, 0.2492, 0.0865], ["In", 0.513, 0.4871, 0.0882], ["In", 0.7409, 0.7571, 0.0894], ["P", 0.1216, 0.373, 0.0416], ["P", 0.385, 0.1252, 0.0475], ["P", 0.1233, 0.8719, 0.057], ["P", 0.3768, 0.5991, 0.0418], ["P", 0.632, 0.3687, 0.0345], ["P", 0.874, 0.112, 0.0425], ["P", 0.6167, 0.8731, 0.0379], ["P", 0.875, 0.626, 0.0505], ["In", 0.9963, 0.2405, 0.9967], ["In", 0.222, 0.015, 0.0168], ["In", 0.9857, 0.7734, 0.0118], ["In", 0.2976, 0.4277, 0.9978], ["In", 0.5291, 0.192, 0.991], ["In", 0.7692, 0.9796, 0.9891], ["In", 0.4966, 0.7246, 0.995], ["In", 0.7512, 0.5325, 0.9962], ["Y", 0.5188, 0.3443, 0.8935], ["Hf", 0.1661, 0.3657, 0.8718], ["O", 0.0988, 0.2574, 0.5735], ["O", 0.9802, 0.6564, 0.8861], ["O", 0.6411, 0.651, 0.9704], ["O", 0.5188, 0.5268, 0.767], ["O", 0.0118, 0.5162, 0.6474], ["Hf", 0.6814, 0.8914, 0.8386], ["O", 0.8915, 0.0839, 0.5446], ["O", 0.1647, 0.621, 0.5855], ["O", 0.2046, 0.8104, 0.5191], ["O", 0.5114, 0.5307, 0.9105], ["Y", 0.5581, 0.7944, 0.6761], ["O", 0.0435, 0.4102, 0.9086], ["O", 0.3294, 0.1743, 0.5783], ["Hf", 0.6169, 0.683, 0.7707], ["Hf", 0.8005, 0.9457, 0.7488], ["O", 0.1973, 0.8491, 0.7235], ["O", 0.1064, 0.8547, 0.8804], ["Y", 0.7995, 0.7756, 0.5796], ["Y", 0.5124, 0.1185, 0.5926], ["Hf", 0.8823, 0.5186, 0.5999], ["O", 0.7968, 0.7819, 0.8673], ["O", 0.4177, 0.1382, 0.5023], ["O", 0.6853, 0.0581, 0.8731], ["Hf", 0.7589, 0.0116, 0.5159], ["Hf", 0.0794, 0.7146, 0.5433], ["O", 0.0314, 0.0787, 0.6326], ["O", 0.1489, 0.0235, 0.5665], ["O", 0.7333, 0.8116, 0.7815], ["O", 0.9581, 0.8436, 0.5459], ["Hf", 0.5027, 0.0082, 0.8921], ["Hf", 0.9947, 0.9795, 0.5825], ["Hf", 0.7361, 0.9934, 0.6505], ["O", 0.5699, 0.0728, 0.6575], ["O", 0.1562, 0.1026, 0.4785], ["O", 0.4079, 0.2992, 0.6897], ["O", 0.3355, 0.4211, 0.8687], ["Y", 0.4023, 0.8131, 0.8194], ["O", 0.8998, 0.4508, 0.8476], ["Hf", 0.2836, 0.9919, 0.7066], ["O", 0.6825, 0.1181, 0.4779], ["O", 0.9531, 0.679, 0.5972], ["O", 0.2186, 0.2186, 0.895], ["O", 0.3131, 0.4352, 0.5787], ["Hf", 0.283, 0.1564, 0.9436], ["Y", 0.6061, 0.1519, 0.8151], ["O", 0.21, 0.6725, 0.897], ["O", 0.1106, 0.3272, 0.7298], ["O", 0.419, 0.8918, 0.4921], ["O", 0.3827, 0.6276, 0.8411], ["O", 0.4065, 0.0802, 0.7297], ["O", 0.1574, 0.5274, 0.8332], ["Y", 0.317, 0.6847, 0.714], ["Hf", 0.1843, 0.1507, 0.6111], ["O", 0.9593, 0.8889, 0.7488], ["O", 0.2617, 0.5008, 0.6676], ["Y", 0.3738, 0.5789, 0.6164], ["Y", 0.8988, 0.4744, 0.7057], ["O", 0.5212, 0.9674, 0.8275], ["O", 0.2378, 0.9786, 0.9542], ["O", 0.5179, 0.4743, 0.515], ["Hf", 0.0711, 0.7597, 0.7539], ["O", 0.1835, 0.2807, 0.652], ["O", 0.7431, 0.2928, 0.8105], ["O", 0.8706, 0.0158, 0.931], ["O", 0.4157, 0.7517, 0.5953], ["O", 0.6258, 0.3013, 0.6691], ["O", 0.4389, 0.0809, 0.9448], ["O", 0.7229, 0.5667, 0.8013], ["O", 0.993, 0.4506, 0.5622], ["O", 0.4587, 0.631, 0.6782], ["O", 0.5265, 0.3816, 0.8271], ["O", 0.7362, 0.0247, 0.7964], ["Y", 0.6298, 0.6804, 0.9028], ["Hf", 0.2395, 0.8375, 0.9199], ["Hf", 0.2978, 0.8612, 0.6211], ["O", 0.8017, 0.3542, 0.5847], ["Y", 0.602, 0.5025, 0.6801], ["O", 0.9398, 0.1805, 0.7693], ["O", 0.8826, 0.3499, 0.4841], ["O", 0.7282, 0.4392, 0.7279], ["O", 0.6702, 0.115, 0.9635], ["Hf", 0.007, 0.1917, 0.7163], ["O", 0.0947, 0.3171, 0.8203], ["O", 0.7606, 0.5564, 0.8918], ["O", 0.8558, 0.8287, 0.9752], ["O", 0.5537, 0.2807, 0.5691], ["O", 0.5467, 0.5125, 0.6159], ["O", 0.2909, 0.4316, 0.7636], ["O", 0.7113, 0.8321, 0.5189], ["Hf", 0.1143, 0.6991, 0.846], ["Y", 0.6315, 0.4484, 0.5647], ["O", 0.7574, 0.5971, 0.5694], ["O", 0.1086, 0.8489, 0.6175], ["O", 0.3564, 0.9049, 0.882], ["O", 0.6864, 0.9144, 0.7041], ["O", 0.8643, 0.0436, 0.6974], ["O", 0.459, 0.7578, 0.7571], ["O", 0.3381, 0.3631, 0.474], ["Hf", 0.7847, 0.1526, 0.913], ["O", 0.4939, 0.1719, 0.8695], ["Hf", 0.1147, 0.4561, 0.7776], ["O", 0.0108, 0.7402, 0.6919], ["O", 0.8654, 0.9392, 0.4715], ["O", 0.6538, 0.8505, 0.619], ["Hf", 0.8495, 0.6136, 0.8422], ["O", 0.8814, 0.2667, 0.9514], ["O", 0.2015, 0.7726, 0.8003], ["O", 0.2627, 0.0222, 0.6467], ["O", 0.8746, 0.9103, 0.6242], ["O", 0.9813, 0.6883, 0.8042], ["O", 0.6233, 0.0106, 0.5535], ["O", 0.8908, 0.5058, 0.9579], ["O", 0.1256, 0.0691, 0.7127], ["O", 0.0827, 0.7596, 0.958], ["O", 0.7818, 0.4781, 0.6502], ["Hf", 0.5218, 0.1886, 0.7032], ["Y", 0.0641, 0.5757, 0.9392], ["Y", 0.0153, 0.9335, 0.6792], ["Hf", 0.3972, 0.4812, 0.8096], ["O", 0.1593, 0.1664, 0.9861], ["Y", 0.9375, 0.2804, 0.5451], ["Y", 0.3947, 0.319, 0.5375], ["O", 0.3951, 0.9596, 0.5791], ["O", 0.3842, 0.8675, 0.6767], ["O", 0.89, 0.2341, 0.8717], ["O", 0.3837, 0.7259, 0.942], ["Y", 0.147, 0.4232, 0.6029], ["Hf", 0.7719, 0.2896, 0.6429], ["O", 0.6983, 0.317, 0.9085], ["Hf", 0.6544, 0.4082, 0.7802], ["Y", 0.9355, 0.8441, 0.9127], ["O", 0.5779, 0.7456, 0.8325], ["O", 0.9477, 0.4329, 0.7694], ["Y", 0.2887, 0.0212, 0.5249], ["O", 0.2484, 0.714, 0.6522], ["O", 0.3863, 0.2971, 0.9631], ["O", 0.7636, 0.1367, 0.6209], ["Y", 0.5226, 0.8496, 0.5532], ["O", 0.661, 0.6698, 0.7115], ["O", 0.9033, 0.2949, 0.6824], ["O", 0.5818, 0.25, 0.7559], ["Hf", 0.0842, 0.6775, 0.6408], ["Hf", 0.9135, 0.2959, 0.8147], ["O", 0.133, 0.5985, 0.7417], ["Hf", 0.8552, 0.4026, 0.9073], ["O", 0.0391, 0.6182, 0.4982], ["Hf", 0.2596, 0.3636, 0.6987], ["Hf", 0.3532, 0.5779, 0.9035], ["O", 0.2435, 0.4969, 0.9431], ["O", 0.6012, 0.8713, 0.9009]]}, "definitions": "The barrier for holes is the channel's valence edge less the insulator's, and that for electrons is the insulator's conduction edge less the channel's. By our own rule, the glass's valence edge passes over one filled level for every 20 anions, which in oxides usually puts it 0.2 to 0.7 eV under the highest, and with nitrogen can put it further. Its conduction edge passes over up to as many empty levels that are spread over fewer than ten atoms.", "run_times": ["r²SCAN and HSE06 on the channel's crystal in our DFT code (8 atoms): 28 s on 16 vCPUs (AMD EPYC).", "melt, quench and vibrations of the glass with PET-MAD, 6 runs (98 atoms): 840 to 2,574 s each on 4 vCPUs (AMD EPYC, Intel Xeon).", "r²SCAN relaxation of the glass in our DFT code, 6 runs (98 atoms): 110 to 1,325 s each on 16 vCPUs (AMD EPYC, Intel Xeon).", "levels of the glass in our DFT code, once with HSE06 and twice with dielectric-dependent PBE0, 6 runs (98 atoms): 412 to 1,794 s each on 16 vCPUs (AMD EPYC, Intel Xeon).", "melt and quench of the insulator on the channel with PET-MAD, 10 runs (240 atoms): 470 to 1,555 s each on 16 vCPUs (AMD EPYC, Intel Xeon).", "r²SCAN relaxation of the stack in our DFT code, 10 runs (240 atoms): 395 to 1,378 s each on 16 vCPUs (AMD EPYC, Intel Xeon)."]}